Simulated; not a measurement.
{"formula": "AlV4S8", "space_group": "F-43m", "property": "plasma frequency and Fermi velocity", "method": {"name": "r²SCAN", "program": "The DFT code and BoltzTraP2 26.3.1", "known_error": "In our tests on 28 metals, its plasma frequencies missed the measured ones by 13% in the median and were mostly too high, most of all in the magnets Fe and FeSn, at 1.7 and 2.6 times the measured."}, "notes": ["BoltzTraP2 interpolated the bands from 45 irreducible k-points. The sums over the Fermi surface are at 300 K, without spin–orbit coupling. The plasma frequency is Drude's, unscreened. All electrons are taken to have one mean free path λ, which isn't calculated. Correlations that make electrons heavier are left out.", "These are the figures of the magnetic order that is given, and can change much with that order.", "The remaining notes are on the crystal's structure and ground state.", "Without a U, r²SCAN can turn an insulating sulfide or selenide with moments into a metal, as r²SCAN did GaV₄S₈ in our tests, though most such metals had no gap in HSE06 either.", "r²SCAN can give a metal moments that are too large, or that the real one lacks, and can choose the wrong order."], "caution": "Some of these results are doubtful; see the notes after them.", "values": {"plasma_frequency_eV": 1.01, "rms_fermi_velocity_1e5_m_per_s": 1.69, "resistivity_times_mean_free_path_1e-16_ohm_m2": 87.0, "spin_polarisation_of_current_percent": -100}, "structure": {"cell": {"a": 9.699}, "sites": [["Al", "4a", 0, 0, 0], ["V", "16e", 0.3939, 0.3939, 0.3939], ["S", "16e", 0.1346, 0.1346, 0.1346], ["S", "16e", 0.6285, 0.6285, 0.6285]], "relaxed_in": "r²SCAN", "starting_structure": "a calculated one from the Materials Project"}, "ground_state": {"method": "r²SCAN", "program": "dft", "energy_above_hull_meV_per_atom": 0, "magnetic_order": "ferromagnetic"}, "notes_on_the_results": {"notes": ["A gap has been measured in this crystal, though the bands that are used here have none. So it may really be no metal, and the results hold only for the calculated state.", "The mean plasma frequency is 0.00 eV for the majority spin and 1.01 eV for the minority spin, which add in squares. In these sums the two spins have 0.00 and 0.24 states per eV and atom. With one relaxation time, the current's spin polarisation is 100%, in favour of the minority spin.", "The remaining notes are on the crystal's structure and ground state.", "The V ions lie on a symmetry axis and, by a rough count from the net moment, may have their d level partly filled, and no run started from a Jahn–Teller distortion that alternates from ion to ion. So r²SCAN could have missed a gap that needs such a distortion, or an order of the orbitals or charges."]}, "run_times": {"this_property": ["r²SCAN single point with band energies, 3 runs (13 atoms, 432 k-points, spin-polarised): from 11 s (bands at 45 k-points) to 37 s (bands at 320 k-points) on 16 vCPUs (AMD EPYC), summing to 60 s.", "BoltzTraP2, band interpolation and Boltzmann transport, 2 runs (13 atoms, 6 bands): 3 s (20 irreducible k-points) and 3 s (45 irreducible k-points) on 4 vCPUs (Intel Xeon).", "Together these used 16 vCPU-minutes."]}}